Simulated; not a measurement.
{"formula": "ScTi2ZnC", "space_group": "P4/mmm", "property": "electric field gradients and quadrupole couplings", "method": {"name": "r²SCAN", "program": "dft", "known_error": "In our tests on 74 crystals, 83 quadrupole couplings of various elements lay typically 10% from the measured ones, and within 25% four times in five, though small ones can be far off."}, "notes": ["The gradients are for atoms at rest. Vzz is the tensor's principal value of largest size. A coupling is the size of eQVzz/h, for the isotope's tabulated quadrupole moment Q (Stone, IAEA, INDC(NDS)-0833, 2021)."], "caution": "Some of these results are doubtful; see the notes after them.", "values": {"sites": {"Sc": {"Vzz_1e21_V_per_m2": -8.51, "asymmetry": 0.0, "Vzz_axis": "along c (towards a neighbouring C)", "isotope": "45Sc", "quadrupole_coupling_size_MHz": 45.3, "highest_NQR_line_MHz": 9.7}, "Ti": {"Vzz_1e21_V_per_m2": -13.6, "asymmetry": 0.14, "isotope": "49Ti", "quadrupole_coupling_size_MHz": 81.5, "highest_NQR_line_MHz": 17.4}, "Zn": {"Vzz_1e21_V_per_m2": 0.58, "asymmetry": 0.0, "isotope": "67Zn", "quadrupole_coupling_size_MHz": 1.7, "highest_NQR_line_MHz": 0.51}, "C": {"Vzz_1e21_V_per_m2": 0.59, "asymmetry": 0.0}}}, "structure": {"cell": {"a": 4.185, "c": 4.404}, "sites": [["Sc", "1a", 0, 0, 0], ["Ti", "2e", 0, 0.5, 0.5], ["Zn", "1c", 0.5, 0.5, 0], ["C", "1b", 0, 0, 0.5]], "relaxed_in": "r²SCAN", "starting_structure": "a calculated one from the Alexandria database"}, "ground_state": {"method": "r²SCAN", "program": "dft", "energy_above_hull_meV_per_atom": 88, "magnetic_order": "none"}, "notes_on_the_results": {"notes": ["At Ti, Zn and C, a coarser mesh of k-points may change the gradient by up to a quarter, or by 0.04 × 10²¹ V/m² where it is small."]}, "run_times": {"this_property": ["r²SCAN single point with electric field gradients, 2 runs (5 atoms): 22 s (2,420 k-points) and 39 s (5,096 k-points) on 4 vCPUs (Intel Xeon)."]}}